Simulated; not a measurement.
{"formula": "NaAgCl2", "space_group": "R-3m", "property": "refractive index and optical absorption", "method": {"name": "r²SCAN by independent particles, moved to HSE06's gap, without excitons, local fields, phonons or spin–orbit coupling", "program": "dft", "known_error": "In our tests on 54 crystals with direct gaps over 1.2 eV, it missed the refractive index measured below the gap by 3% on average, while Abbe numbers were about a quarter too high, and absorption near the edge was often only half the measured."}, "notes": ["The onsets rest on HSE06's gap, which is too narrow in such halides, and leave out excitons, which lower a real edge and so take back part of that error. In our tests on five, that gap lay from 1.5 eV under the measured edge of absorption to 0.3 above it.", "The remaining notes are on the crystal's structure and ground state.", "r²SCAN puts Cu's and Ag's filled d levels too high, so such a compound's gap is typically 1 to 2 eV too narrow, and can close."], "structure": {"cell": {"a": 3.971, "c": 19.087}, "sites": [["Na", "3a", 0, 0, 0], ["Ag", "3b", 0, 0, 0.5], ["Cl", "6c", 0, 0, 0.2494]], "relaxed_in": "r²SCAN", "starting_structure": "a calculated one, made by putting other elements into a structure from the Materials Project or the Crystallography Open Database and relaxing it with the learned potential PET-OMat"}, "values": {"refractive_index_at_long_wavelengths": 1.79, "electronic_permittivity": 3.21, "refractive_index_at_589_nm": 1.82, "refractive_index_at_589_nm_by_polarisation": {"across c": 1.82, "along c": 1.81}, "birefringence_at_long_wavelengths": 0.008, "birefringence_at_589_nm": 0.009, "abbe_number": 39, "onset_of_direct_absorption_at_1_per_μm_eV": 4.8, "onset_above_band_gap_eV": 0.7, "onset_of_direct_absorption_at_10_per_μm_eV": 5.86, "direct_absorption_at_589_nm_per_μm": 0, "efficiency_of_an_ideal_solar_cell_0.5_μm_thick_by_direct_absorption_percent": 0.0}, "ground_state": {"method": "r²SCAN", "program": "dft", "energy_above_hull_meV_per_atom": 8, "magnetic_order": "none"}, "notes_on_the_results": {"notes": ["Every transition is moved up by 0.96 eV, which makes the least direct gap 4.22 eV, as in HSE06. The band gap in HSE06 is 4.10 eV, and without phonons nothing is absorbed between the two.", "The transition across r²SCAN's least direct gap, at Γ, is forbidden or nearly so: its Kane energy 2|p|²/m is under 0.01 eV. The first transition at that point whose mean Kane energy is 1 eV or more lies 1.39 eV higher.", "Direct absorption that is under 1 per μm, but can still matter in a thick piece, begins at the least direct gap of 4.22 eV.", "Some polarisation reaches 1 per μm at 4.74 eV, and at 4.85 eV all of them do, a spread of 0.11 eV. By axis, it is first reached at 4.84 eV across c and 4.74 eV along c.", "Up to 11 eV, the mean ε₂, smoothed by 0.1 eV, has peaks of 4.9 at 8.3 eV, 3.8 at 9.9 eV and 4.7 at 10.7 eV.", "The remaining notes are on the crystal's structure and ground state.", "The crystal's relaxation began in space group C2/m with 4 atoms in the primitive cell, and ended within 0.03 Å of the higher symmetry of space group R-3m."]}, "run_times": {"this_property": ["HSE06 single point with band energies (4 atoms, 64 k-points, bands at 3 k-points): 8 s on 16 vCPUs (Intel Xeon).", "r²SCAN single point with independent-particle optics (4 atoms, 192 k-points, 39 bands, k·p interpolation between the k-points): 42 s on 4 vCPUs (Intel Xeon).", "r²SCAN single point with independent-particle optics (4 atoms, 192 k-points, 1 k-point for the optics, 9 empty bands): 9 s on 4 vCPUs (Intel Xeon).", "Together these used 5.5 vCPU-minutes."]}}